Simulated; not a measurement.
{"material": "amorphous Sb₄₀S₅₀Te₁₀", "nominal_atomic_percent": {"S": 50.0, "Sb": 40.0, "Te": 10.0}, "how_its_cells_were_made": "A learned potential (a NEP) cooled 6 melts of about 100 atoms (starting temperature 1200 K) at 0.7 K/ps, under 0.3 GPa, and another, PET-MAD, annealed them. VASP, in r²SCAN+rVV10 without spin, then relaxed each glass's atoms and volume at 0 K. The melts were cooled under a load, which was chosen to bring six trial glasses near their measured densities. So fast a quench leaves more disorder than a real glass has, and the composition may really crystallise or unmix.", "cells": 6, "density": {"method": "The volume that VASP's r²SCAN+rVV10 gave after the learned potential's quench.", "known_error": "It was about 4% under the measured density in 32 chalcogenide glasses and films.", "g_per_cm3": 4.43}, "thermal_conductivity": {"method": "Calculated by the harmonic theory of Allen and Feldman, in r²SCAN+rVV10 without spin, by our plane-wave PAW DFT code. That relaxed each cell's atoms again at its volume, to 0.003 eV/Å, and found its force constants by perturbation theory, at 300 eV and Γ. They were interpolated to 4×4×4 wavevectors, with the long-ranged forces of the Born charges. A mode's diffusivity sums its couplings to the others by the heat flux, and we gave that sum's delta function a Gaussian's standard deviation of 0.42 to 0.43 meV, which is four spacings of the lower half of the modes. The modes have Bose–Einstein statistics, and the structure is frozen at every temperature. Anharmonicity, the long free paths of sound waves, any electrons' heat and a film's interfaces are left out.", "known_error": "It usually reads low, and it failed its check on changes. For about 35 chalcogenide glasses and films at room temperature, it gave a median of about 0.75 of the measured value, and 0.6 to 1.15 for eight in ten. Most bulk selenides read about 0.7, as did Ge₂Sb₂Te₅, the best-measured film, while one laboratory's films and two Te-rich glasses mostly read high. It followed the changes among bulk Ge–Ga–Se glasses, but among like tellurides it did worse than assuming none. Other temperatures are unchecked, and many such glasses soften or crystallise below 600 K.", "numerical_tests": "In tests on about ten chalcogenide cells, another k-point moved the value at 300 K by up to 4%, and the recommended 500 eV by about 1% at most. Leaving out the Born charges' forces lowered it by 2 to 6%. VASP's force constants, with our own sum, gave 7% more in one cell. Twice the atoms moved GeSe₂'s by −1 ± 3%.", "cautions": ["Some of these results are doubtful; see the notes after them."], "at_300_k_w_per_m_k": 0.199, "its_standard_error_over_the_cells": 0.004, "by_cell_at_300_k_w_per_m_k": {"1": 0.212, "2": 0.184, "3": 0.193, "4": 0.208, "5": 0.206, "6": 0.193}, "thermal_diffusivity_at_300_k_mm2_per_s": 0.149, "by_temperature_w_per_m_k": {"100 K": 0.162, "150 K": 0.181, "200 K": 0.191, "250 K": 0.196, "300 K": 0.199, "400 K": 0.203, "500 K": 0.204, "600 K": 0.205}, "notes_on_the_results": {"cautions": ["In cell 1, some interpolated modes away from Γ are imaginary, and are left out."]}}, "minimum_thermal_conductivity": {"method": "Cahill and Pohl's formula, for comparison, with the speeds of sound from Voigt's averages of VASP's r²SCAN+rVV10 elastic constants. For those a learned potential proposed how the ions follow a strain.", "known_error": "It reads high. For about 35 chalcogenides, the value at 300 K was a median 1.3 times the measured one, and 1.1 to 2.1 for eight in ten. Such cells' Young's moduli average about 14% under the measured ones, so the speeds are probably a little low.", "longitudinal_and_transverse_speeds_km_per_s": [2.5, 1.36], "at_300_k_w_per_m_k": 0.3, "at_high_temperature_w_per_m_k": 0.31}, "thermodynamics": {"method": "Our harmonic sums over the same r²SCAN+rVV10 modes of our DFT code, at constant volume.", "known_error": "They weren't checked against measurements. They leave out anharmonicity, expansion, the glass transition and the configurational entropy.", "heat_capacity_j_per_g_k": {"100 K": 0.213, "150 K": 0.257, "200 K": 0.281, "250 K": 0.294, "300 K": 0.302, "400 K": 0.31, "500 K": 0.314, "600 K": 0.317}, "vibrational_entropy_at_300_k_j_per_k_and_mole_of_atoms": 39.4, "zero_point_energy_mev_per_atom": 29.3}, "vibrations": {"method": "Our sums over the same harmonic r²SCAN+rVV10 modes and Allen–Feldman diffusivities of our DFT code, with the cells pooled. A participation ratio is 1 where all atoms share a mode's energy equally.", "known_error": "They weren't checked against measurements. In four cells of various glasses, VASP's wavenumbers agreed within about 5 cm⁻¹ (root mean square). So small a cell describes the lowest band poorly, and overstates a localised mode's participation ratio.", "columns": ["per cent of the modes", "their mean diffusivity in mm²/s", "per cent of the conductivity at 300 K", "their mean participation ratio at Γ", "per cent of the infrared intensity at Γ, by the Born charges of every cell"], "by_wavenumber_per_cm": {"0 to 20": [1.9, 0.566, 7.7, 0.27, 0.4], "20 to 40": [7.8, 0.344, 19.2, 0.39, 1.8], "40 to 60": [10.7, 0.239, 18.2, 0.4, 2.3], "60 to 80": [10.0, 0.166, 11.8, 0.37, 3.0], "80 to 100": [8.6, 0.136, 8.2, 0.37, 4.1], "100 to 120": [8.0, 0.111, 6.2, 0.33, 5.3], "120 to 140": [7.2, 0.096, 4.8, 0.28, 5.5], "140 to 160": [6.4, 0.076, 3.3, 0.21, 6.2], "160 to 180": [4.7, 0.06, 1.9, 0.13, 6.2], "180 to 200": [1.5, 0.052, 0.5, 0.05, 2.6], "200 to 220": [1.4, 0.033, 0.3, 0.04, 4.0], "220 to 240": [1.9, 0.05, 0.6, 0.08, 7.1], "240 to 260": [3.8, 0.093, 2.3, 0.13, 14.1], "260 to 280": [5.8, 0.112, 4.1, 0.2, 15.5], "280 to 300": [6.2, 0.122, 4.6, 0.22, 10.5], "300 to 320": [6.3, 0.1, 3.8, 0.21, 6.9], "320 to 340": [5.5, 0.067, 2.2, 0.16, 3.3], "340 to 360": [2.1, 0.024, 0.3, 0.08, 1.2], "360 to 380": [0.1, 0.006, 0.0, 0.04, 0.1]}}, "dielectric_response": {"method": "Perturbation theory in r²SCAN+rVV10 by our DFT code, on one shifted k-point, with the ions' part from the harmonic modes at Γ. One soft mode can dominate that part in a cell, so these are medians over every cell.", "known_error": "These weren't checked against measurements, and defect levels in a quenched cell's gap can inflate them. In 99 chalcogenide cells the electronic constant was a median 6% above that of a method in VASP, and the static one 9%. In cells 4 and 6, the program warned that the k-points may be too few for this response.", "electronic_dielectric_constant": 9.59, "static_dielectric_constant": 29.4, "mean_born_charges_e": {"S": -2.31, "Sb": 3.33, "Te": -1.8}}, "run_times": ["r²SCAN+rVV10 relaxation, perturbation theory with a field and Allen–Feldman sums in our DFT code, 6 runs (100 atoms): 680 to 891 s each on 16 vCPUs (AMD EPYC, Intel Xeon)."]}